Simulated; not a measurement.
{"formula": "Ba2SmInTe5", "space_group": "Cmc2_1", "property": "the gap and the moments in a hybrid functional", "method": {"name": "a hybrid functional, starting from the crystal as relaxed in r²SCAN+rVV10", "program": "dft", "settings": {"hybrid": "r2SCANh"}, "run_in": "r²SCANh", "as_run": ["The DFT code calculated the crystal as relaxed in r²SCAN+rVV10, with no atom moved, in r²SCANh, which has 10% exact exchange at every range, with the rest of exchange and correlation from r²SCAN."], "in_general": "Bands and any moments are made self-consistent in the hybrid from the ground state's magnetic order, with atoms held and without spin–orbit coupling. The less a crystal screens, the more exact exchange it needs. In our tests against 125 nonmagnetic solids' measured gaps, HSE06 was mostly nearer where PBE0 gave under 5 eV, which averaged 0.5 too wide. PBE0 was nearer above. Beyond 6.5 eV both fell short. The DFT code gives the levels and the moments, and our own scripts find the band edges among them.", "caveats": ["The 4f electrons of Sm are held in the core, so these bands lack their levels, some of which may really lie inside a gap.", "Spin–orbit coupling, which is left out, may narrow this gap. In our tests on 257 tellurides, pooled over methods from PBE and r²SCAN to hybrids and G₀W₀, it took 0.2 eV off the gap in the median, and up to 0.6.", "Our PAW files hold the 4f electrons of Sm in the core, as those of a trivalent ion, so its 4f moments and levels are left out unless a method treats that shell by name."]}, "notes": ["The DFT code calculated the crystal as relaxed in r²SCAN+rVV10, with no atom moved, in r²SCANh, which has 10% exact exchange at every range, with the rest of exchange and correlation from r²SCAN.", "The 4f electrons of Sm are held in the core, so these bands lack their levels, some of which may really lie inside a gap."], "values": {"band_gap_by_r²SCANh_in_eV": 1.48}, "structure": {"cell": {"a": 4.571, "b": 20.313, "c": 14.19}, "sites": [["Ba", "4a", 0, 0.1186, 0], ["Ba", "4a", 0, 0.1292, 0.3657], ["Sm", "4a", 0, 0.2091, 0.6646], ["In", "4a", 0, 0.4437, 0.2482], ["Te", "4a", 0, 0.0474, 0.6315], ["Te", "4a", 0, 0.2923, 0.018], ["Te", "4a", 0, 0.3107, 0.3204], ["Te", "4a", 0, 0.358, 0.6808], ["Te", "4a", 0, 0.4959, 0.9205]], "relaxed_in": "r²SCAN+rVV10", "starting_structure": "a measured one from the Crystallography Open Database"}, "notes_on_the_results": {"notes": ["Band gap (r²SCANh): 1.48 eV, direct, at Γ. Spin–orbit coupling, which is left out, may narrow this gap. In our tests on 257 tellurides, pooled over methods from PBE and r²SCAN to hybrids and G₀W₀, it took 0.2 eV off the gap in the median, and up to 0.6. r²SCAN+rVV10's own gap is 1.01 eV, and direct."]}, "run_times": {"this_calculation": ["r²SCANh single point with band energies (18 atoms, 24 k-points, bands at 2 k-points): 3.7 min on 32 vCPUs (AMD EPYC)."]}}